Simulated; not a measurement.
{"material": "P4₂/mnm TaO₂(100) on R-3m PdCoO₂(0001)", "family": "joints between two conductors", "design": {"substrate": "PdCoO2", "film": "TaO2", "fit": 1}, "method": "One abrupt interface between two stoichiometric slabs in vacuum, at 0 K, with the film strained to the substrate. Indices are on the axes of each space group's standard setting. Each crystal was relaxed beforehand in r²SCAN+rVV10 in VASP. The learned potential PET-MAD ranked its faces and endings, and with D3 chose the arrangement, and but for magnetic metals and some other magnets set the film's thinning and inner displacements and each slab's far face, which DFT holds as they are. r²SCAN+rVV10 in our DFT code (PAW, 480 eV, dipole correction) relaxed up to 6 Å on each side of the interface, and the same atoms of each slab alone, for up to three pairs of endings. The values are those of the pair with the highest work of separation less the cost of its two cuts, which is the potential's less what the bare slabs gain in DFT.", "check_against_measurements": {"summary": "The works were compared with published values for 30 pairs. The 6 pairs of solid elements, whose values rest on estimated surface energies, were 0.27 J/m² off (root mean square), but the 24 of a metal on a carbide, nitride or boride, mostly measured as liquid drops and then raised by 28% (the median by which the solid metals' calculated surface energies exceed their liquids' measured surface tensions), were 1.3 J/m² too high on average, and their differences hardly beat predicting none (1.15 against 1.26 J/m²). The work functions of 41 faces, nearly all of elements, were 0.31 eV off, and 0.11 eV too low on average. Works between other compounds, and the distance, are unchecked. About a fifth of the library was added after this comparison: most of its magnets, ordered alloys and semimetals, every crystal of over 24 atoms, and those with Pr, Nd or a noble gas.", "properties": {"work of separation": {"bar": "missed, with an error in a change of 1.18 J/m², against a bar of 0.45 and 1.44 for predicting no change", "least_change_taken_as_resolved": "1.45 J/m²"}, "contact potential": {"bar": "missed, with an error in a change of 0.41 eV, against a bar of 0.30 and 0.82 for predicting no change", "least_change_taken_as_resolved": "0.45 eV"}}}, "warnings": ["Nothing tests how far the two crystals would react in time, or whether this interface could be grown. Other faces, endings or oxygen contents can give very different values."], "substrate": {"formula": "PdCoO2", "space_group": "R-3m", "lattice_lengths_A": [2.817, 2.817, 17.74], "face": "(0001)", "cells_in_the_ending": 1, "outer_planes_before_relaxing": "Pd, O at 2.0 Å, Co at 3.0 Å", "on_the_relaxed_bare_face": "each element's outermost atom lies at a depth of 0.0 Å for Pd, 2.0 Å for O and 3.0 Å for Co", "bare_work_function_eV": 4.52}, "film": {"formula": "TaO2", "space_group": "P4_2/mnm", "lattice_lengths_A": [4.948, 4.948, 2.853], "face": "(100)", "cells_in_the_ending": 1, "outer_planes_before_relaxing": "O, Ta at 1.1 Å, O at 2.1 Å, O at 2.5 Å", "on_the_relaxed_bare_face": "each element's outermost atom lies at a depth of 0.0 Å for O and 1.0 Å for Ta", "note": "The lattice lengths are the unstrained crystal's, and the bare levels the strained film's.", "bare_work_function_eV": 4.42}, "fit": "2 cells of TaO₂(100) on 4 of PdCoO₂(0001), with [01-1] along [1-210], in 27.5 Å² and 62 atoms; the film is strained by −1.3% and −1.4% in the plane and +1.7% along its normal", "values": {"work_of_separation_J_per_m2": 3.09, "shortest_distance_across_A": 2.05, "contact_potential_eV": -0.1}, "standard_errors": {}, "definitions": {"work_of_separation_J_per_m2": "The energy to part the interface into two relaxed slabs, with the film still strained.", "shortest_distance_across_A": "The shortest distance between an atom of the substrate and one of the film.", "contact_potential_eV": "The film's work function less the substrate's, on the bare faces that join."}, "search": ["the learned potential PET-MAD, with D3's dispersion, relaxed 32 placings of 2 pairs of endings, and has a work of separation of 2.58 J/m² for this one", "PdCoO₂ ends, before relaxing and in one cell of its face, in Pd, O at 2.0 Å, Co at 3.0 Å", "TaO₂ ends, before relaxing and in one cell of its face, in O, Ta at 1.1 Å, O at 2.1 Å, O at 2.5 Å"], "other_endings": ["in the same DFT with PdCoO₂ ending in O, Co at 1.0 Å, O at 1.9 Å, which ranks 0.44 J/m² behind: contact potential −3.47 eV and work of separation 2.62 J/m², with a bare work function of 7.89 eV for PdCoO₂ and Ta–O nearest across (its joined cell's furthest atom, of O, moved 1.67 Å; less sure, for a rearranged joined cell)"], "bonding": "shortest distance across 2.05 Å (O–Pd, the film's atom first); contacts within 1.17 times their covalent radii and 0.7 Å of both atoms' shortest: O–Pd 7.3 per nm² at 2.05 Å, Ta–Pd 14.6 per nm² at 2.50–3.01 Å", "structure": {"cell_A": [[5.634, 0.0, 0.0], [-2.817, 4.879, 0.0], [0.0, 0.0, 38.4]], "symbols": "O Co O Pd O Co O Pd O Co O Pd O Co O Pd O Co O Pd O Co O Pd O Co O Pd O Co O Pd O Ta O O Ta O O Ta O O Ta O O Ta O O Ta O O Ta O O Ta O O Ta O O Ta O", "substrate_atoms": 32, "positions_from_the_learned_potential_A": [[1.41, 0.82, 7.56], [0.0, 1.63, 8.42], [-1.41, 2.45, 9.41], [-1.41, 2.44, 11.37], [-1.41, 2.44, 13.37], [1.4, 0.81, 14.33], [-0.01, 1.62, 15.27], [-0.01, 1.71, 17.43], [0.0, 3.26, 7.56], [-1.41, 4.07, 8.42], [0.0, 0.01, 9.41], [0.0, 0.0, 11.37], [0.0, 0.0, 13.37], [-0.01, 3.25, 14.33], [-1.42, 4.06, 15.27], [-1.43, 4.15, 17.43], [4.23, 0.82, 7.56], [2.82, 1.63, 8.42], [1.41, 2.45, 9.41], [1.41, 2.44, 11.37], [1.41, 2.44, 13.37], [4.23, 0.81, 14.32], [2.83, 1.63, 15.28], [2.95, 1.47, 17.28], [2.82, 3.26, 7.56], [1.41, 4.07, 8.42], [2.82, 0.01, 9.41], [2.82, 0.0, 11.37], [-0.0, 4.88, 13.37], [2.82, 3.25, 14.32], [1.42, 4.07, 15.28], [1.54, 3.91, 17.28], [0.21, 2.55, 30.84], [1.28, 1.54, 29.58], [3.11, 0.97, 28.88], [0.17, 0.9, 28.19], [4.07, 1.52, 27.17], [0.94, 4.59, 26.2], [-0.43, 2.17, 25.71], [1.24, 1.51, 24.66], [2.96, 0.88, 23.74], [0.08, 0.85, 23.2], [4.05, 1.49, 22.15], [0.87, 4.56, 21.37], [-0.39, 2.16, 20.67], [1.25, 1.43, 19.58], [3.1, 0.93, 19.26], [1.62, 0.11, 30.84], [-0.12, 3.98, 29.58], [1.7, 3.41, 28.88], [-1.24, 3.34, 28.19], [2.66, 3.96, 27.17], [2.35, 2.16, 26.2], [-1.84, 4.61, 25.71], [-0.17, 3.95, 24.66], [1.55, 3.32, 23.74], [-1.34, 3.28, 23.19], [2.63, 3.96, 22.15], [2.31, 2.13, 21.38], [-1.8, 4.61, 20.67], [-0.17, 3.87, 19.58], [1.69, 3.38, 19.26]], "relaxed_positions_A": [[1.41, 0.82, 7.56], [0.0, 1.63, 8.42], [-1.41, 2.45, 9.41], [-1.41, 2.44, 11.37], [-1.4, 2.44, 13.37], [1.41, 0.81, 14.33], [-0.01, 1.62, 15.29], [-0.01, 1.78, 17.44], [0.0, 3.26, 7.56], [-1.41, 4.07, 8.42], [0.0, 0.01, 9.41], [0.0, 0.0, 11.37], [0.0, 0.0, 13.37], [-0.0, 3.25, 14.33], [-1.42, 4.06, 15.29], [-1.42, 4.22, 17.44], [4.23, 0.82, 7.56], [2.82, 1.63, 8.42], [1.41, 2.45, 9.41], [1.41, 2.44, 11.37], [1.41, 2.44, 13.37], [4.23, 0.82, 14.33], [2.83, 1.63, 15.29], [2.95, 1.46, 17.3], [2.82, 3.26, 7.56], [1.41, 4.07, 8.42], [2.82, 0.01, 9.41], [2.82, 0.0, 11.37], [0.0, 4.88, 13.37], [2.83, 3.26, 14.33], [1.42, 4.07, 15.29], [1.54, 3.9, 17.3], [0.21, 2.53, 30.89], [1.28, 1.53, 29.63], [3.11, 0.95, 28.93], [0.16, 0.88, 28.24], [4.07, 1.51, 27.22], [0.94, 4.58, 26.25], [-0.44, 2.16, 25.76], [1.24, 1.5, 24.72], [2.96, 0.86, 23.76], [0.08, 0.83, 23.23], [4.04, 1.5, 22.2], [0.95, 4.59, 21.38], [-0.37, 2.17, 20.74], [1.21, 1.42, 19.6], [3.07, 0.92, 19.27], [1.61, 0.09, 30.89], [-0.13, 3.97, 29.63], [1.7, 3.39, 28.93], [-1.24, 3.32, 28.24], [2.66, 3.95, 27.22], [2.35, 2.14, 26.25], [-1.84, 4.6, 25.76], [-0.17, 3.94, 24.72], [1.55, 3.3, 23.76], [-1.33, 3.27, 23.23], [2.64, 3.94, 22.2], [2.35, 2.15, 21.38], [-1.78, 4.61, 20.74], [-0.2, 3.86, 19.6], [1.66, 3.36, 19.27]], "largest_force_eV_per_A": 0.045}, "run_times": ["structure search with the learned potential PET-MAD and D3 (62 atoms): 135 s on 16 vCPUs (AMD EPYC).", "r²SCAN+rVV10 relaxation of a slab in our DFT code, 5 runs (30 to 62 atoms): 83 to 666 s each on 16 vCPUs (Intel Xeon).", "r²SCAN+rVV10 single point of a slab in our DFT code, 5 runs (30 to 62 atoms): 48 to 330 s each on 16 vCPUs (Intel Xeon)."]}